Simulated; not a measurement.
{"series": "on several surfaces: first Y(MeCp)₃ binds at X–H and loses MeCp as MeCpH; and in this step the grafted group loses MeCp as MeCpH to another X–H", "what_changes": "the surface", "about": "These values are gathered from the members' own records, and the series may have further members that aren't given here. A pair of members is compared in the methods that have both. The methods disagree on it if two put it in opposite orders, each by more than any stated margin, and it's otherwise too close to tell if one is within that margin. Signs are counted likewise. A percentage is null where the mean size is within the margin. Agreement between methods doesn't show that they're right.", "quantities": [{"quantity": "the barrier from the lowest earlier minimum on the surface to the saddle, in eV", "methods_and_checks": [{"for": ["amorphous SiO₂ with 4.1 OH per nm²"], "about": "Plane-wave PAW DFT on slabs in VASP 6.6.1, with no zero-point terms. A learned potential proposed the structures, r²SCAN+rVV10 converged them, and any other method is a single point on those. This sort of step missed our check against measurements. Against 4 measured apparent activation energies, of silanes with silica's OH and of water with Al–CH₃, with zero-point terms added, r²SCAN+rVV10 was off by 0.27 eV on average (31% of their mean size), and too low in 2. On the same structures the error was 0.26 eV (30%) in HSE06-D3(BJ), 0.28 eV (33%) in rev-vdW-DF2, 0.48 eV (56%) in RPBE. Of 5 differences over 0.3 eV between those cases, r²SCAN+rVV10 had the right sign in 3, and was off by 0.45 eV (55%) on average. One reference was measured in supercritical CO₂, and one is our slope through two measured rates. No barrier of a metal precursor, or on a nitride, was checked. As a rough test of energies, one molecule's ligand exchanges in r²SCAN+rVV10 released this share of a whole cycle's measured heat, which includes the film's condensation: 72% for Al₂O₃. These checks, and any counts of repeated searches, are from calculations in our DFT code, another code. On our DFT code's structures for 81 cases, VASP's barriers and energies differed from that code's by a mean 0.016 eV in r²SCAN+rVV10 (1.4% of their mean size), by 0.009 eV or less in HSE06-D3(BJ) and RPBE (under 1%), and by 0.031 eV in rev-vdW-DF2 (3%). In the 38 quickest of 64 cases that were repeated whole, r²SCAN+rVV10's values differed by a median 0.013 eV (1%). But three of those searches ended with another path or site, and had values up to fourfold, or 1.5 eV, apart. RPBE has no dispersion term, so can put a state that dispersion binds, as it does a large adsorbed molecule, far too high. The methods' agreement is therefore also counted without it. A value “on a cluster” is a hybrid's on the slab, corrected to the named method on a cluster that is cut from it, and so isn't independent of that hybrid's."}, {"for": ["hydroxylated bixbyite Y₂O₃(111), with 3.1 bridging OH per nm²"], "about": "Plane-wave PAW DFT on slabs in VASP 6.6.1, with no zero-point terms. A learned potential proposed the structures, r²SCAN+rVV10 converged them, and any other method is a single point on those. This sort of step missed our check against measurements. Against 4 measured apparent activation energies, of silanes with silica's OH and of water with Al–CH₃, with zero-point terms added, r²SCAN+rVV10 was off by 0.27 eV on average (31% of their mean size), and too low in 2. On the same structures the error was 0.26 eV (30%) in HSE06-D3(BJ), 0.28 eV (33%) in rev-vdW-DF2, 0.48 eV (56%) in RPBE. Of 5 differences over 0.3 eV between those cases, r²SCAN+rVV10 had the right sign in 3, and was off by 0.45 eV (55%) on average. One reference was measured in supercritical CO₂, and one is our slope through two measured rates. No barrier of a metal precursor, or on a nitride, was checked. As a rough test of energies, one molecule's ligand exchanges in r²SCAN+rVV10 released this share of a whole cycle's measured heat, which includes the film's condensation: 72% for Al₂O₃. These checks, and any counts of repeated searches, are from calculations in our DFT code, another code. On our DFT code's structures for 81 cases, VASP's barriers and energies differed from that code's by a mean 0.016 eV in r²SCAN+rVV10 (1.4% of their mean size), by 0.009 eV or less in HSE06-D3(BJ) and RPBE (under 1%), and by 0.031 eV in rev-vdW-DF2 (3%). In the 38 quickest of 64 cases that were repeated whole, r²SCAN+rVV10's values differed by a median 0.013 eV (1%). But three of those searches ended with another path or site, and had values up to fourfold, or 1.5 eV, apart. RPBE has no dispersion term, so can put a state that dispersion binds, as it does a large adsorbed molecule, far too high. The methods' agreement is therefore also counted without it."}], "members": [{"member": "amorphous SiO₂ with 4.1 OH per nm²", "note": "Its own record lists a doubt. Its first exchange was kept to paired silanols, and so may be at another site than that exchange's own record has. Its largest rise ends at a product far above its lowest. It lies at whichever site of one amorphous patch its own search chose, so a difference from another member can be that of their sites.", "r²SCAN+rVV10": 0.72, "HSE06-D3(BJ)": 0.83, "rev-vdW-DF2": 0.66, "RPBE": 0.83, "ωB97M-V on a cluster": 0.95}, {"member": "hydroxylated bixbyite Y₂O₃(111), with 3.1 bridging OH per nm²", "note": "Its own record lists a doubt. Its path starts with a bond already parted, so its barrier may be only a later part's.", "r²SCAN+rVV10": 1.05, "HSE06-D3(BJ)": 1.17, "rev-vdW-DF2": 0.92, "RPBE": 0.99}], "agreement": {"margin": 0.03, "all methods but RPBE and ωB97M-V on a cluster": {"on_each_member's_sign": {"agree": 2, "disagree": 0}, "on_each_pair's_order": {"agree": 1, "disagree": 0}}, "all methods": {"on_each_member's_sign": {"agree": 2, "disagree": 0}, "on_each_pair's_order": {"agree": 1, "disagree": 0}}, "HSE06-D3(BJ) against r²SCAN+rVV10": {"on_each_member's_sign": {"agree": 2, "disagree": 0}, "on_each_pair's_order": {"agree": 1, "disagree": 0}, "mean_difference": 0.115, "mean_absolute_difference_as_percent_of_the_mean_size": 13.0, "mean_absolute_difference_in_changes_between_members_as_percent_of_their_mean_size": 3.0}, "rev-vdW-DF2 against r²SCAN+rVV10": {"on_each_member's_sign": {"agree": 2, "disagree": 0}, "on_each_pair's_order": {"agree": 1, "disagree": 0}, "mean_difference": -0.095, "mean_absolute_difference_as_percent_of_the_mean_size": 10.7, "mean_absolute_difference_in_changes_between_members_as_percent_of_their_mean_size": 21.2}, "RPBE against r²SCAN+rVV10": {"on_each_member's_sign": {"agree": 2, "disagree": 0}, "on_each_pair's_order": {"agree": 1, "disagree": 0}, "mean_difference": 0.025, "mean_absolute_difference_as_percent_of_the_mean_size": 9.6, "mean_absolute_difference_in_changes_between_members_as_percent_of_their_mean_size": 51.5}}}, {"quantity": "the largest rise on the whole way from the reactants to the products, any desorption included, in eV", "methods_and_checks": [{"for": ["amorphous SiO₂ with 4.1 OH per nm²"], "about": "Plane-wave PAW DFT on slabs in VASP 6.6.1, with no zero-point terms. A learned potential proposed the structures, r²SCAN+rVV10 converged them, and any other method is a single point on those. This sort of step missed our check against measurements. Against 4 measured apparent activation energies, of silanes with silica's OH and of water with Al–CH₃, with zero-point terms added, r²SCAN+rVV10 was off by 0.27 eV on average (31% of their mean size), and too low in 2. On the same structures the error was 0.26 eV (30%) in HSE06-D3(BJ), 0.28 eV (33%) in rev-vdW-DF2, 0.48 eV (56%) in RPBE. Of 5 differences over 0.3 eV between those cases, r²SCAN+rVV10 had the right sign in 3, and was off by 0.45 eV (55%) on average. One reference was measured in supercritical CO₂, and one is our slope through two measured rates. No barrier of a metal precursor, or on a nitride, was checked. As a rough test of energies, one molecule's ligand exchanges in r²SCAN+rVV10 released this share of a whole cycle's measured heat, which includes the film's condensation: 72% for Al₂O₃. These checks, and any counts of repeated searches, are from calculations in our DFT code, another code. On our DFT code's structures for 81 cases, VASP's barriers and energies differed from that code's by a mean 0.016 eV in r²SCAN+rVV10 (1.4% of their mean size), by 0.009 eV or less in HSE06-D3(BJ) and RPBE (under 1%), and by 0.031 eV in rev-vdW-DF2 (3%). In the 38 quickest of 64 cases that were repeated whole, r²SCAN+rVV10's values differed by a median 0.013 eV (1%). But three of those searches ended with another path or site, and had values up to fourfold, or 1.5 eV, apart. RPBE has no dispersion term, so can put a state that dispersion binds, as it does a large adsorbed molecule, far too high. The methods' agreement is therefore also counted without it. A value “on a cluster” is a hybrid's on the slab, corrected to the named method on a cluster that is cut from it, and so isn't independent of that hybrid's."}, {"for": ["hydroxylated bixbyite Y₂O₃(111), with 3.1 bridging OH per nm²"], "about": "Plane-wave PAW DFT on slabs in VASP 6.6.1, with no zero-point terms. A learned potential proposed the structures, r²SCAN+rVV10 converged them, and any other method is a single point on those. This sort of step missed our check against measurements. Against 4 measured apparent activation energies, of silanes with silica's OH and of water with Al–CH₃, with zero-point terms added, r²SCAN+rVV10 was off by 0.27 eV on average (31% of their mean size), and too low in 2. On the same structures the error was 0.26 eV (30%) in HSE06-D3(BJ), 0.28 eV (33%) in rev-vdW-DF2, 0.48 eV (56%) in RPBE. Of 5 differences over 0.3 eV between those cases, r²SCAN+rVV10 had the right sign in 3, and was off by 0.45 eV (55%) on average. One reference was measured in supercritical CO₂, and one is our slope through two measured rates. No barrier of a metal precursor, or on a nitride, was checked. As a rough test of energies, one molecule's ligand exchanges in r²SCAN+rVV10 released this share of a whole cycle's measured heat, which includes the film's condensation: 72% for Al₂O₃. These checks, and any counts of repeated searches, are from calculations in our DFT code, another code. On our DFT code's structures for 81 cases, VASP's barriers and energies differed from that code's by a mean 0.016 eV in r²SCAN+rVV10 (1.4% of their mean size), by 0.009 eV or less in HSE06-D3(BJ) and RPBE (under 1%), and by 0.031 eV in rev-vdW-DF2 (3%). In the 38 quickest of 64 cases that were repeated whole, r²SCAN+rVV10's values differed by a median 0.013 eV (1%). But three of those searches ended with another path or site, and had values up to fourfold, or 1.5 eV, apart. RPBE has no dispersion term, so can put a state that dispersion binds, as it does a large adsorbed molecule, far too high. The methods' agreement is therefore also counted without it."}], "members": [{"member": "amorphous SiO₂ with 4.1 OH per nm²", "note": "Its own record lists a doubt. Its first exchange was kept to paired silanols, and so may be at another site than that exchange's own record has. Its largest rise ends at a product far above its lowest. It lies at whichever site of one amorphous patch its own search chose, so a difference from another member can be that of their sites.", "r²SCAN+rVV10": 1.94, "HSE06-D3(BJ)": 1.96, "rev-vdW-DF2": 1.81, "RPBE": 0.83, "ωB97M-V on a cluster": 1.99}, {"member": "hydroxylated bixbyite Y₂O₃(111), with 3.1 bridging OH per nm²", "note": "Its own record lists a doubt. Its path starts with a bond already parted, so its barrier may be only a later part's.", "r²SCAN+rVV10": 1.57, "HSE06-D3(BJ)": 1.75, "rev-vdW-DF2": 1.3, "RPBE": 0.99}], "agreement": {"margin": 0.03, "all methods but RPBE and ωB97M-V on a cluster": {"on_each_member's_sign": {"agree": 2, "disagree": 0}, "on_each_pair's_order": {"agree": 1, "disagree": 0}}, "all methods": {"on_each_member's_sign": {"agree": 2, "disagree": 0}, "on_each_pair's_order": {"agree": 0, "disagree": 1}}, "HSE06-D3(BJ) against r²SCAN+rVV10": {"on_each_member's_sign": {"agree": 2, "disagree": 0}, "on_each_pair's_order": {"agree": 1, "disagree": 0}, "mean_difference": 0.1, "mean_absolute_difference_as_percent_of_the_mean_size": 5.7, "mean_absolute_difference_in_changes_between_members_as_percent_of_their_mean_size": 43.2}, "rev-vdW-DF2 against r²SCAN+rVV10": {"on_each_member's_sign": {"agree": 2, "disagree": 0}, "on_each_pair's_order": {"agree": 1, "disagree": 0}, "mean_difference": -0.2, "mean_absolute_difference_as_percent_of_the_mean_size": 11.4, "mean_absolute_difference_in_changes_between_members_as_percent_of_their_mean_size": 37.8}, "RPBE against r²SCAN+rVV10": {"on_each_member's_sign": {"agree": 2, "disagree": 0}, "on_each_pair's_order": {"agree": 0, "disagree": 1}, "mean_difference": -0.845, "mean_absolute_difference_as_percent_of_the_mean_size": 48.1, "mean_absolute_difference_in_changes_between_members_as_percent_of_their_mean_size": 143.2}}}, {"quantity": "the reaction energy, in eV", "methods_and_checks": [{"for": ["amorphous SiO₂ with 4.1 OH per nm²"], "about": "Plane-wave PAW DFT on slabs in VASP 6.6.1, with no zero-point terms. A learned potential proposed the structures, r²SCAN+rVV10 converged them, and any other method is a single point on those. This sort of step missed our check against measurements. Against 4 measured apparent activation energies, of silanes with silica's OH and of water with Al–CH₃, with zero-point terms added, r²SCAN+rVV10 was off by 0.27 eV on average (31% of their mean size), and too low in 2. On the same structures the error was 0.26 eV (30%) in HSE06-D3(BJ), 0.28 eV (33%) in rev-vdW-DF2, 0.48 eV (56%) in RPBE. Of 5 differences over 0.3 eV between those cases, r²SCAN+rVV10 had the right sign in 3, and was off by 0.45 eV (55%) on average. One reference was measured in supercritical CO₂, and one is our slope through two measured rates. No barrier of a metal precursor, or on a nitride, was checked. As a rough test of energies, one molecule's ligand exchanges in r²SCAN+rVV10 released this share of a whole cycle's measured heat, which includes the film's condensation: 72% for Al₂O₃. These checks, and any counts of repeated searches, are from calculations in our DFT code, another code. On our DFT code's structures for 81 cases, VASP's barriers and energies differed from that code's by a mean 0.016 eV in r²SCAN+rVV10 (1.4% of their mean size), by 0.009 eV or less in HSE06-D3(BJ) and RPBE (under 1%), and by 0.031 eV in rev-vdW-DF2 (3%). In the 38 quickest of 64 cases that were repeated whole, r²SCAN+rVV10's values differed by a median 0.013 eV (1%). But three of those searches ended with another path or site, and had values up to fourfold, or 1.5 eV, apart. RPBE has no dispersion term, so can put a state that dispersion binds, as it does a large adsorbed molecule, far too high. The methods' agreement is therefore also counted without it. A value “on a cluster” is a hybrid's on the slab, corrected to the named method on a cluster that is cut from it, and so isn't independent of that hybrid's."}, {"for": ["hydroxylated bixbyite Y₂O₃(111), with 3.1 bridging OH per nm²"], "about": "Plane-wave PAW DFT on slabs in VASP 6.6.1, with no zero-point terms. A learned potential proposed the structures, r²SCAN+rVV10 converged them, and any other method is a single point on those. This sort of step missed our check against measurements. Against 4 measured apparent activation energies, of silanes with silica's OH and of water with Al–CH₃, with zero-point terms added, r²SCAN+rVV10 was off by 0.27 eV on average (31% of their mean size), and too low in 2. On the same structures the error was 0.26 eV (30%) in HSE06-D3(BJ), 0.28 eV (33%) in rev-vdW-DF2, 0.48 eV (56%) in RPBE. Of 5 differences over 0.3 eV between those cases, r²SCAN+rVV10 had the right sign in 3, and was off by 0.45 eV (55%) on average. One reference was measured in supercritical CO₂, and one is our slope through two measured rates. No barrier of a metal precursor, or on a nitride, was checked. As a rough test of energies, one molecule's ligand exchanges in r²SCAN+rVV10 released this share of a whole cycle's measured heat, which includes the film's condensation: 72% for Al₂O₃. These checks, and any counts of repeated searches, are from calculations in our DFT code, another code. On our DFT code's structures for 81 cases, VASP's barriers and energies differed from that code's by a mean 0.016 eV in r²SCAN+rVV10 (1.4% of their mean size), by 0.009 eV or less in HSE06-D3(BJ) and RPBE (under 1%), and by 0.031 eV in rev-vdW-DF2 (3%). In the 38 quickest of 64 cases that were repeated whole, r²SCAN+rVV10's values differed by a median 0.013 eV (1%). But three of those searches ended with another path or site, and had values up to fourfold, or 1.5 eV, apart. RPBE has no dispersion term, so can put a state that dispersion binds, as it does a large adsorbed molecule, far too high. The methods' agreement is therefore also counted without it."}], "members": [{"member": "amorphous SiO₂ with 4.1 OH per nm²", "note": "Its own record lists a doubt. Its first exchange was kept to paired silanols, and so may be at another site than that exchange's own record has. Its largest rise ends at a product far above its lowest. It lies at whichever site of one amorphous patch its own search chose, so a difference from another member can be that of their sites.", "r²SCAN+rVV10": 1.24, "HSE06-D3(BJ)": 1.42, "rev-vdW-DF2": 1.24, "RPBE": 0.57}, {"member": "hydroxylated bixbyite Y₂O₃(111), with 3.1 bridging OH per nm²", "note": "Its own record lists a doubt. Its path starts with a bond already parted, so its barrier may be only a later part's.", "r²SCAN+rVV10": 1.49, "HSE06-D3(BJ)": 1.65, "rev-vdW-DF2": 1.21, "RPBE": 0.06}], "agreement": {"margin": 0.03, "all methods but RPBE": {"on_each_member's_sign": {"agree": 2, "disagree": 0}, "on_each_pair's_order": {"agree": 0, "disagree": 0, "too_close_to_tell": 1}}, "all methods": {"on_each_member's_sign": {"agree": 2, "disagree": 0}, "on_each_pair's_order": {"agree": 0, "disagree": 1}}, "HSE06-D3(BJ) against r²SCAN+rVV10": {"on_each_member's_sign": {"agree": 2, "disagree": 0}, "on_each_pair's_order": {"agree": 1, "disagree": 0}, "mean_difference": 0.17, "mean_absolute_difference_as_percent_of_the_mean_size": 12.5, "mean_absolute_difference_in_changes_between_members_as_percent_of_their_mean_size": 8.0}, "rev-vdW-DF2 against r²SCAN+rVV10": {"on_each_member's_sign": {"agree": 2, "disagree": 0}, "on_each_pair's_order": {"agree": 0, "disagree": 0, "too_close_to_tell": 1}, "mean_difference": -0.14, "mean_absolute_difference_as_percent_of_the_mean_size": 10.3, "mean_absolute_difference_in_changes_between_members_as_percent_of_their_mean_size": 112.0}, "RPBE against r²SCAN+rVV10": {"on_each_member's_sign": {"agree": 2, "disagree": 0}, "on_each_pair's_order": {"agree": 0, "disagree": 1}, "mean_difference": -1.05, "mean_absolute_difference_as_percent_of_the_mean_size": 76.9, "mean_absolute_difference_in_changes_between_members_as_percent_of_their_mean_size": 304.0}}}]}